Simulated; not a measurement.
{"formula": "HgVBr2", "space_group": "P2/c", "property": "band gap", "method": {"name": "HSE06, without phonons or spin–orbit coupling, but for the values that name the coupling", "program": "dft", "known_error": "In our tests on 44 magnetic insulators of 3d metals, HSE06 missed the measured gap, mostly an edge of absorption, by 0.7 eV on average, and was usually too wide."}, "notes": ["Whether the gap is direct is judged in the zone of the magnetic cell, which is twice as large as the crystal's primitive cell and folds its bands.", "Excitations within a partly filled d shell can absorb light far below this gap.", "That is with the moments along c, and is only an estimate, since a magnet's band edges may be other states in the two methods.", "The remaining notes are on the crystal's structure and ground state.", "r²SCAN+U+rVV10 can choose the wrong magnetic order, or give one to a crystal that really has none."], "structure": {"cell": {"a": 9.355, "b": 3.698, "c": 6.467, "beta": 90.13}, "sites": [["Hg", "2e", 0, 0.243, 0.25], ["V", "2f", 0.5, 0.24, 0.25], ["Br", "4g", 0.3366, 0.258, 0.5812]], "relaxed_in": "r²SCAN+U+rVV10 (U = 1 eV on V)", "starting_structure": "a calculated one from the Alexandria database"}, "values": {"band_gap_eV": 2.62, "gap_type": "indirect", "least_direct_gap_eV": 2.96, "band_gap_with_spin_orbit_eV": 2.51, "sizes_of_the_largest_moments_within_atomic_spheres_μB": {"V": 2.56}}, "ground_state": {"method": "r²SCAN+U+rVV10", "program": "dft", "energy_above_hull_meV_per_atom": 68, "band_gap_eV": 2.47, "band_gap_with_spin_orbit_eV": 2.36, "magnetic_order": "antiferromagnetic"}, "notes_on_the_results": {"notes": ["The gap with spin–orbit coupling is HSE06's, less the 0.11 eV that the coupling takes from the gap in r²SCAN+U+rVV10 on this structure.", "The remaining notes are on the crystal's structure and ground state.", "The crystal's relaxation began in space group R-3m with 4 atoms in the primitive cell, and didn't keep that symmetry."]}, "run_times": {"this_property": ["HSE06 single point with band energies (16 atoms, 24 k-points, bands at 7 k-points, spin-polarised): 2.3 min on 16 vCPUs (Intel Xeon).", "PBEsol+U single point (16 atoms, 9 k-points, spin-polarised): 13 s on 4 vCPUs (Intel Xeon).", "HSE06 single point (16 atoms, 24 k-points, spin-polarised): 65 s on 16 vCPUs (Intel Xeon).", "Together these used 55 vCPU-minutes."]}}